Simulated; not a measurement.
{"material": "amorphous Al₄₅Y₂₄Si₁₉Hf₁₂ oxynitride with 19% N", "nominal_atomic_percent": {"Al": 17.92, "Hf": 4.78, "N": 11.43, "O": 48.75, "Si": 7.57, "Y": 9.56}, "how_its_cells_were_made": "The learned potential PET-MAD-S 1.6 cooled 6 melts of about 100 atoms (starting temperature 3700 to 4200 K) at 81 to 92 K/ps, with its pressure corrected to DFT's, to 45% of their starting temperature, and then to 300 K in a few ps. VASP, in r²SCAN+rVV10 without spin, then relaxed each glass's atoms and volume at 0 K. Springs kept the hot anions from pairing. So fast a quench leaves more disorder than a real glass has, and the composition may really crystallise or unmix.", "cell": "Number 1 of 6. One cell's values scatter about the glass's.", "atoms_in_the_cell": {"Al": 18, "Hf": 5, "N": 12, "O": 50, "Si": 8, "Y": 10}, "structure": {"method": "A learned potential's quench, last relaxed in r²SCAN+rVV10 by our DFT code.", "cubic_cell_side_angstrom": 10.843, "positions_angstrom": {"Al": [[4.42, 5.66, 8.19], [8.31, 8.14, 4.31], [0.45, 5.54, 2.64], [3.17, 0.53, 7.38], [9.37, 10.24, 8.39], [7.35, 2.18, 3.96], [2.12, 4.62, 7.45], [1.26, 9.39, 7.23], [8.31, 5.01, 3.4], [4.34, 8.57, 7.4], [5.3, 3.06, 7.67], [10.74, 4.17, 5.29], [6.9, 6.71, 1.81], [4.49, 1.75, 5.05], [4.49, 2.32, 2.29], [2.62, 0.73, 0.99], [8.1, 3.7, 6.33], [5.04, 8.08, 4.36]], "Hf": [[3.02, 4.0, 10.38], [5.11, 1.02, 10.22], [3.73, 5.72, 2.18], [2.52, 6.61, 5.21], [1.05, 8.45, 1.5]], "N": [[4.52, 0.75, 1.38], [2.25, 5.67, 0.78], [3.34, 2.01, 3.65], [2.18, 8.13, 10.56], [1.33, 8.07, 3.72], [6.16, 1.01, 4.64], [2.58, 5.57, 8.99], [7.48, 4.89, 1.65], [1.33, 2.11, 1.78], [4.56, 3.99, 1.38], [2.96, 9.58, 8.08], [7.84, 7.78, 0.69]], "O": [[7.97, 10.45, 1.47], [4.29, 6.51, 4.03], [4.59, 1.35, 8.15], [8.5, 9.57, 9.77], [7.62, 3.85, 4.6], [7.12, 2.69, 7.44], [8.61, 5.29, 6.93], [0.91, 3.47, 10.33], [4.75, 7.33, 8.6], [4.4, 9.27, 3.27], [3.9, 8.24, 5.73], [1.99, 5.44, 3.53], [0.17, 6.45, 9.68], [1.44, 7.66, 6.65], [10.47, 4.37, 1.55], [9.59, 9.28, 3.65], [6.69, 8.77, 4.44], [1.36, 0.5, 7.25], [0.54, 9.74, 5.58], [10.25, 9.46, 0.87], [4.54, 9.8, 10.15], [3.19, 2.0, 10.43], [3.74, 0.31, 5.78], [3.47, 5.47, 6.61], [4.6, 3.99, 9.01], [9.85, 1.06, 8.73], [7.78, 6.69, 3.44], [9.71, 3.05, 6.19], [4.72, 3.08, 6.08], [8.25, 4.53, 9.43], [0.87, 0.73, 3.95], [0.96, 3.1, 4.51], [6.17, 5.28, 7.7], [5.92, 9.3, 7.5], [10.6, 6.89, 1.74], [9.67, 7.64, 5.41], [6.42, 2.7, 10.83], [5.21, 6.87, 1.54], [9.79, 2.03, 0.55], [8.94, 1.46, 3.83], [1.88, 10.22, 1.98], [10.01, 5.11, 3.95], [10.64, 9.06, 8.16], [6.35, 2.59, 2.52], [8.69, 10.61, 6.78], [8.09, 7.01, 8.76], [6.83, 0.59, 9.29], [0.8, 5.21, 6.39], [2.01, 10.73, 10.31], [2.12, 2.98, 7.92]], "Si": [[7.66, 5.53, 8.25], [1.79, 6.51, 10.15], [2.93, 9.45, 9.79], [10.8, 8.58, 4.58], [1.68, 2.12, 3.48], [6.31, 3.72, 1.27], [0.2, 3.03, 0.89], [8.63, 9.26, 0.54]], "Y": [[10.33, 0.97, 5.73], [6.61, 0.33, 6.83], [2.58, 10.06, 4.13], [1.04, 1.6, 9.15], [10.06, 0.46, 2.27], [6.08, 10.49, 2.78], [6.44, 8.51, 9.5], [9.27, 5.98, 0.1], [8.24, 2.25, 9.62], [10.36, 6.91, 7.51]]}}, "density": {"method": "The volume that VASP's r²SCAN+rVV10 gave after the learned potential's quench.", "known_error": "It was 4% from the measured density (root mean square) in 45 oxide glasses and dense films.", "g_per_cm3": 4.51}, "thermal_conductivity": {"method": "Calculated by the harmonic theory of Allen and Feldman, in r²SCAN+rVV10 without spin, by our plane-wave PAW DFT code. That relaxed the cell's atoms again at its volume, to 0.003 eV/Å, and found its force constants by perturbation theory, at 500 eV and Γ. They were interpolated to 4×4×4 wavevectors, with the long-ranged forces of the Born charges. A mode's diffusivity sums its couplings to the others by the heat flux, and we gave that sum's delta function a Gaussian's standard deviation of 1.3 meV, which is four spacings of the lower half of the modes. The modes have Bose–Einstein statistics, and the structure is frozen at every temperature. Anharmonicity, the long free paths of sound waves, any electrons' heat and a film's interfaces are left out.", "known_error": "It usually reads low, and it failed its check on films. For about 55 bulk oxide glasses at room temperature, it gave a median 0.8 of the measured value, and 0.65 to 1.1 for eight in ten. About a quarter of those were measured as diffusivities, which we multiplied by our own heat capacities. For 19 oxide and nitride films the median was 0.8 too, but that range was 0.5 to 1.6, and it predicted the changes between one laboratory's films no better than assuming none. In–Zn and In–Ga–Zn oxides read 0.45 to 0.75, and no oxide of Hf or Zr could be checked. Other temperatures are nearly unchecked, and the cold values can be much lower still, as Si₃N₄'s was at 100 K.", "cautions": ["Some of these results are doubtful; see the notes after them."], "at_300_k_w_per_m_k": 0.893, "along_x_y_and_z_at_300_k_w_per_m_k": [0.907, 0.897, 0.875], "by_temperature_w_per_m_k": {"100 K": 0.414, "150 K": 0.589, "200 K": 0.722, "250 K": 0.82, "300 K": 0.893, "400 K": 0.988, "500 K": 1.04, "600 K": 1.08}, "notes_on_the_results": {"cautions": ["In this cell, some interpolated modes away from Γ are imaginary, and are left out."]}}, "dielectric_response": {"method": "Perturbation theory in r²SCAN+rVV10 by our DFT code, on a shifted 2×2×2 mesh, with the ions' part from the harmonic modes at Γ. One soft mode can dominate that part in a cell.", "known_error": "These weren't themselves checked against measurements. In 356 oxide cells both constants were a median 2% above those of a method in VASP, whose static constant erred by about 25% against measured oxides. That one was 1.6 to 1.8 times too high for five of nine films with much La or Zr, and only 0.4 to 0.6 of the four highest measured constants, those of Nb₂O₅, SrTa₂O₆, LaLuO₃ and a bismuth borate.", "electronic_dielectric_constant": 3.53, "static_dielectric_constant": 13.1, "mean_born_charges_e": {"Al": 2.75, "Hf": 4.4, "N": -2.42, "O": -2.1, "Si": 3.12, "Y": 3.73}}, "run_times": ["r²SCAN+rVV10 relaxation, perturbation theory with a field and Allen–Feldman sums in our DFT code (103 atoms): 767 s on 16 vCPUs (Intel Xeon)."]}